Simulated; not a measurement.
{"formula": "Au5Sn", "space_group": "Cmmm", "property": "plasma frequency and Fermi velocity", "method": {"name": "r²SCAN", "program": "The DFT code and BoltzTraP2 26.3.1", "known_error": "In our tests on 28 metals, its plasma frequencies missed the measured ones by 13% in the median and were mostly too high, most of all in the magnets Fe and FeSn, at 1.7 and 2.6 times the measured."}, "notes": ["BoltzTraP2 interpolated the bands from 2100 irreducible k-points. The sums over the Fermi surface are at 300 K, without spin–orbit coupling. The plasma frequency is Drude's, unscreened. All electrons are taken to have one mean free path λ, which isn't calculated. Correlations that make electrons heavier are left out."], "values": {"plasma_frequency_eV": 6.88, "rms_fermi_velocity_1e5_m_per_s": 10.8, "resistivity_times_mean_free_path_1e-16_ohm_m2": 11.6, "lowest_plasma_frequency_eV": 6.29, "highest_plasma_frequency_eV": 7.59, "resistivity_times_mean_free_path_along_best_axis_1e-16_ohm_m2": 9.56, "resistivity_times_mean_free_path_along_worst_axis_1e-16_ohm_m2": 13.8}, "structure": {"cell": {"a": 4.275, "b": 12.351, "c": 4.195}, "sites": [["Au", "2a", 0, 0, 0], ["Au", "4i", 0, 0.3293, 0], ["Au", "4j", 0, 0.166, 0.5], ["Sn", "2c", 0.5, 0, 0.5]], "relaxed_in": "r²SCAN", "starting_structure": "a calculated one from the Alexandria database"}, "ground_state": {"method": "r²SCAN", "program": "dft", "energy_above_hull_meV_per_atom": 60, "magnetic_order": "none"}, "notes_on_the_results": {"notes": ["The plasma frequency is 7.59 eV along a, 6.69 along c and 6.29 along b, with a root mean square of 6.88. On their own k-mesh, these sums have 0.29 states per eV and atom at the Fermi level.", "The resistivity times λ is 9.56 × 10⁻¹⁶ Ω m² along a, 12.2 along c and 13.8 along b, with a harmonic mean of 11.6.", "The remaining notes are on the crystal's structure and ground state.", "Another structure of this formula, a measured one (COD 1510571) in space group R32, lies 23 meV per atom below the crystal."]}, "run_times": {"this_property": ["r²SCAN single point with band energies (6 atoms, 400 k-points, bands at 115 k-points): 14 s on 4 vCPUs (Intel Xeon).", "r²SCAN single point with band energies, 7 runs (6 atoms, 400 k-points): from 9 s (bands at 784 k-points) to 21 s (bands at 1,050 k-points) on 16 vCPUs (Intel Xeon), summing to 1.7 min.", "BoltzTraP2, band interpolation and Boltzmann transport, 4 runs (6 atoms): from 14 s (5 bands, 318 irreducible k-points) to 28 s (5 bands, 2,100 irreducible k-points) on 4 vCPUs (Intel Xeon), summing to 74 s.", "Together these used 33 vCPU-minutes."]}}